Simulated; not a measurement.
{"material": "amorphous SiO₂/largely crystalline HfO₂ with an oxide layer of 50% Sn and 50% W, at 10.9×10¹⁴ cations/cm²", "family": "thinner and thicker dipole layers between amorphous silica and largely crystalline hafnia", "design": {"dopant": "W", "codopant": "Sn", "share": 50, "cations": 12}, "added_cations_1e14_per_cm2": {"Sn": 5.44, "W": 5.44}, "method": "Learned potentials made this structure. NEP89 quenched the two films, and PET-MAD relaxed them, and then, with every mass set to 25 u, melted the middle of the stack at 5000 K, held it at 3200 K for 4.5 ps, cooled it to 1400 K in 9 ps and then to 100 K, and relaxed it. r²SCAN at 500 eV (PAW, Γ point, dipole correction) then relaxed it for up to 12 steps, towards 0.12 eV/Å. Atoms tagged 0 stayed where the potentials put them, and those tagged 2 moved as one body. The undoped stacks' and crystalline oxides' values were calculated beforehand in the DFT code, with the same PAW files. A threshold shift is the vacuum step of a blank, which is the same stack with a layer of HfO₂, less this stack's. The blank's layer has as many cations as this one. What HSE06 adds to the blank is taken from a blank with eight. No cell was tested for whether bonds still join the silica to the hafnia.", "check_against_measurements": "At this dose the method failed its check. With La, Al and Y, mean shifts from the blank were 0.37 V off, where predicting no shift gives 0.29, though the three came out in the measured order. From the stack with no layer, which wasn't the check's zero, they were 0.20 V off. The measured values were interpolated or scaled from other doses, and the other elements and quantities are unchecked at this one. No measured shift was compared for Sn. No measured shift was compared for W.", "limits": "There is no silicon channel, gate metal or fixed charge, and the layer was put at the interface by hand. The potentials have no explicit long-range electrostatics. PET-MAD's energies favour large dipoles more than r²SCAN's do, so it probably exaggerates differences between layers. The slab's free faces can set its gap. The melt's height is fixed by an assumed volume for each oxide, which the added thickness mostly repeats.", "note": "This is one small glass. Its step scatters from glass to glass by 0.6 to 1.2 V, depending on the layer, so only the mean of many is a prediction. A state's shares are as the DFT code divides it among the atoms, and another division would give other shares.", "zero_of_the_shifts": "The blank only adds HfO₂ to HfO₂, which should shift nothing, yet its vacuum step lies 0.41 ± 0.05 V from that of the stack with no layer, for an unknown cause. So the zero of these shifts is unsure by about that much, and those from the blank were mostly more negative than the measured ones.", "threshold_shift_of_all_cells_V": {"mean": -0.424, "standard_error": 0.084, "cells": 115, "mean_from_the_stack_with_no_layer": -0.031}, "r2SCAN": {"vacuum_step_hafnia_less_silica_eV": -0.934, "slab_gap_eV": 2.913, "highest_filled_state_shares": {"Si": 0.0, "O": 0.95, "Hf": 0.05, "Sn": 0.0, "W": 0.0}, "lowest_empty_state_shares": {"Si": 0.01, "O": 0.45, "Hf": 0.01, "Sn": 0.2, "W": 0.34}, "threshold_shift_V": -0.329, "largest_force_left_eV_per_angstrom": 0.26, "dopants": {"Sn": {"effective_coordination_number": 5.14, "oxygen_bond_angstrom": 2.034, "share_of_its_oxygens_on_Si": 0.36, "share_of_its_oxygens_on_Hf": 0.14}, "W": {"effective_coordination_number": 4.2, "oxygen_bond_angstrom": 1.808, "share_of_its_oxygens_on_Si": 0.11, "share_of_its_oxygens_on_Hf": 0.26}}, "Si_O_Si_bridges": 42, "oxygens_on_one_Si": 12, "O_O_bonds": 0}, "structure_from_the_learned_potentials": {"cell_angstrom": [10.5, 10.5, 32.0], "elements": "Si Si O O Si O Si O Si Si O O O O O O Si O O Si O O Si O O O O O Si O O O O Si O O Si Si O O Si O Si Si O O Si Si O O O O O O Si O O O O O O O Si O O Si O Si Si O O Si O O O Hf Hf O Hf Hf O Hf Hf O O O O O O Hf O O O O O O O O O Hf Hf O O O Hf Hf O O O Hf O O O O Hf O Hf O O Hf Hf O Hf Hf Hf Hf O O O O O Hf O Hf O O O O O Hf O O O Hf O Sn O O O O Sn Sn O Sn O O O O O W O O W O O W O W O O O Sn O W O O O O W Sn O O O O O O", "tags": "101011110001111000100001101100000001100111100011101010011100011000010001112212221112122122111221222121121112122221211122121121211122221121211122111111111111111111111111111111111111111111", "positions_angstrom": [[9.613, 4.042, 13.838], [3.743, 7.962, 6.289], [9.946, 5.215, 12.678], [6.683, 7.696, 8.184], [9.059, 6.45, 12.1], [1.22, 7.754, 9.647], [2.154, 9.379, 13.668], [2.716, 5.608, 9.336], [7.82, 4.75, 7.342], [2.595, 2.684, 7.618], [5.491, 1.182, 6.455], [9.214, 0.917, 18.073], [4.912, 6.377, 12.976], [3.132, 2.992, 12.369], [5.934, 9.897, 10.548], [7.615, 5.301, 8.86], [2.109, 6.927, 8.598], [10.08, 1.79, 8.455], [6.103, 6.808, 10.576], [6.416, 6.373, 9.068], [4.412, 10.348, 8.417], [3.906, 3.559, 7.938], [4.159, 0.345, 6.881], [5.358, 2.584, 14.903], [3.535, 10.268, 13.491], [9.396, 4.462, 7.178], [5.848, 2.835, 12.402], [4.384, 1.354, 10.77], [6.806, 7.455, 6.572], [1.114, 6.364, 7.466], [6.284, 1.548, 8.952], [2.072, 2.208, 9.054], [2.573, 7.153, 5.437], [4.028, 4.717, 9.058], [5.128, 5.672, 8.406], [0.477, 3.638, 10.465], [10.115, 8.0, 9.686], [6.64, 1.864, 7.386], [7.368, 5.939, 6.316], [6.354, 0.443, 13.276], [8.24, 9.023, 13.34], [7.551, 5.927, 12.439], [10.352, 10.274, 11.677], [9.496, 8.738, 6.644], [3.752, 9.564, 5.989], [1.523, 3.654, 6.945], [4.484, 2.836, 11.515], [0.566, 2.185, 9.717], [4.555, 4.042, 10.428], [0.493, 5.216, 5.249], [9.017, 10.315, 12.666], [6.892, 3.44, 7.109], [0.499, 3.244, 13.636], [9.544, 8.254, 8.205], [1.056, 6.641, 5.874], [9.414, 6.788, 10.554], [9.836, 9.355, 10.467], [0.291, 1.163, 10.962], [3.296, 7.754, 7.853], [2.926, 1.389, 6.728], [8.011, 1.134, 6.989], [6.702, 8.404, 12.69], [3.392, 6.994, 12.586], [10.473, 7.84, 5.692], [5.292, 7.533, 5.956], [9.605, 1.288, 6.961], [10.063, 10.273, 6.579], [5.255, 0.521, 9.631], [0.107, 3.94, 6.241], [7.954, 8.522, 6.102], [10.096, 2.412, 5.852], [6.243, 6.834, 12.172], [0.594, 2.18, 22.97], [0.627, 5.96, 23.059], [1.974, 4.081, 24.934], [8.694, 0.58, 26.316], [7.052, 9.449, 21.153], [4.693, 7.585, 24.741], [3.447, 0.582, 26.326], [6.108, 2.331, 25.215], [7.744, 1.361, 15.36], [9.618, 0.548, 22.589], [4.416, 4.125, 22.635], [9.945, 4.084, 24.73], [9.244, 7.784, 12.988], [9.944, 0.583, 24.734], [4.743, 2.335, 26.692], [2.78, 0.624, 21.11], [4.693, 0.586, 24.738], [0.861, 5.832, 25.216], [5.842, 5.805, 23.076], [2.388, 5.826, 12.119], [6.393, 10.014, 17.038], [9.942, 7.583, 24.731], [1.974, 7.584, 24.936], [8.565, 7.19, 20.878], [9.992, 2.334, 26.69], [7.552, 9.333, 26.74], [7.551, 5.828, 26.745], [4.492, 7.643, 22.603], [6.108, 9.332, 25.218], [5.837, 2.42, 23.064], [4.22, 6.879, 17.858], [2.301, 2.332, 26.751], [7.095, 2.32, 21.458], [7.116, 5.856, 21.432], [0.588, 9.328, 23.017], [2.302, 9.332, 26.75], [3.02, 7.636, 21.101], [3.446, 7.582, 26.327], [7.223, 0.582, 24.924], [4.693, 4.089, 24.74], [1.973, 0.582, 24.937], [3.289, 9.354, 22.871], [0.861, 2.332, 25.219], [5.808, 9.362, 23.082], [9.623, 4.092, 22.643], [3.328, 2.366, 22.878], [9.993, 9.328, 26.69], [8.697, 7.578, 26.317], [1.903, 5.838, 21.345], [7.55, 2.329, 26.739], [4.374, 0.58, 22.622], [9.706, 7.512, 22.615], [0.86, 9.331, 25.219], [1.862, 9.286, 21.384], [7.224, 4.082, 24.925], [8.541, 5.855, 22.974], [0.903, 9.222, 18.985], [3.87, 8.176, 11.56], [7.22, 7.58, 24.932], [3.446, 4.082, 26.326], [9.992, 5.829, 26.687], [8.696, 4.079, 26.315], [2.626, 7.805, 13.777], [5.952, 7.631, 21.182], [4.743, 5.833, 26.702], [0.224, 0.208, 20.797], [2.3, 5.832, 26.746], [1.858, 2.492, 21.403], [8.584, 2.309, 22.956], [8.524, 9.243, 22.601], [4.745, 9.334, 26.696], [6.106, 5.83, 25.223], [9.64, 6.399, 18.098], [4.966, 9.742, 12.247], [2.075, 5.841, 19.252], [0.972, 2.275, 19.431], [3.336, 5.866, 22.838], [3.435, 9.351, 16.726], [8.325, 10.228, 16.549], [9.609, 8.018, 19.281], [4.573, 9.818, 19.212], [1.506, 4.071, 12.112], [8.243, 0.727, 21.093], [3.322, 4.799, 16.12], [1.378, 0.586, 17.462], [8.027, 9.193, 19.341], [8.252, 3.193, 13.524], [2.82, 5.934, 17.626], [0.47, 7.607, 20.945], [1.152, 9.666, 12.405], [6.032, 4.153, 18.926], [7.989, 9.179, 14.889], [6.318, 4.017, 17.101], [9.888, 4.882, 17.133], [8.184, 4.07, 21.208], [0.298, 0.736, 18.9], [9.018, 3.661, 17.926], [9.77, 8.946, 17.063], [3.019, 4.096, 21.101], [4.509, 3.346, 16.552], [9.444, 4.77, 15.289], [4.69, 10.286, 17.578], [1.057, 4.421, 17.278], [5.65, 4.212, 20.985], [5.765, 0.596, 21.176], [1.686, 7.126, 16.815], [6.774, 2.054, 13.954], [1.336, 9.11, 16.819], [0.531, 4.177, 21.247], [1.267, 9.725, 14.96], [4.263, 1.549, 17.367], [6.725, 2.567, 19.359], [4.209, 4.169, 18.545], [6.925, 5.642, 19.277]]}, "structure_after_r2SCAN": {"cell_angstrom": [10.5, 10.5, 32.0], "elements": "Si Si O O Si O Si O Si Si O O O O O O Si O O Si O O Si O O O O O Si O O O O Si O O Si Si O O Si O Si Si O O Si Si O O O O O O Si O O O O O O O Si O O Si O Si Si O O Si O O O Hf Hf O Hf Hf O Hf Hf O O O O O O Hf O O O O O O O O O Hf Hf O O O Hf Hf O O O Hf O O O O Hf O Hf O O Hf Hf O Hf Hf Hf Hf O O O O O Hf O Hf O O O O O Hf O O O Hf O Sn O O O O Sn Sn O Sn O O O O O W O O W O O W O W O O O Sn O W O O O O W Sn O O O O O O", "tags": "101011110001111000100001101100000001100111100011101010011100011000010001112212221112122122111221222121121112122221211122121121211122221121211122111111111111111111111111111111111111111111", "positions_angstrom": [[9.619, 4.086, 13.764], [3.743, 7.962, 6.289], [9.987, 5.245, 12.604], [6.683, 7.696, 8.184], [9.076, 6.499, 12.118], [1.217, 7.772, 9.636], [2.154, 9.425, 13.451], [2.715, 5.608, 9.331], [7.82, 4.75, 7.342], [2.595, 2.684, 7.618], [5.491, 1.182, 6.455], [9.243, 1.259, 17.785], [4.946, 6.387, 12.995], [3.128, 2.993, 12.346], [5.975, 9.901, 10.511], [7.615, 5.301, 8.86], [2.109, 6.927, 8.598], [10.08, 1.79, 8.455], [6.143, 6.794, 10.585], [6.416, 6.373, 9.068], [4.412, 10.348, 8.417], [3.906, 3.559, 7.938], [4.159, 0.345, 6.881], [5.355, 2.584, 14.812], [3.53, 10.322, 13.322], [9.396, 4.462, 7.178], [5.865, 2.849, 12.333], [4.38, 1.347, 10.748], [6.806, 7.455, 6.572], [1.114, 6.364, 7.466], [6.284, 1.548, 8.952], [2.072, 2.208, 9.054], [2.573, 7.153, 5.437], [4.028, 4.717, 9.058], [5.128, 5.672, 8.406], [0.514, 3.678, 10.436], [10.114, 8.043, 9.686], [6.64, 1.864, 7.386], [7.368, 5.939, 6.316], [6.406, 0.452, 13.219], [8.26, 9.05, 13.401], [7.582, 5.948, 12.463], [10.341, 10.293, 11.62], [9.496, 8.738, 6.644], [3.752, 9.564, 5.989], [1.523, 3.654, 6.945], [4.483, 2.827, 11.491], [0.564, 2.21, 9.713], [4.549, 4.04, 10.417], [0.493, 5.216, 5.249], [9.067, 10.304, 12.682], [6.892, 3.44, 7.109], [0.524, 3.304, 13.627], [9.544, 8.254, 8.205], [1.056, 6.641, 5.874], [9.404, 6.862, 10.576], [9.779, 9.428, 10.392], [0.248, 1.225, 10.971], [3.296, 7.754, 7.853], [2.926, 1.389, 6.728], [8.011, 1.134, 6.989], [6.734, 8.415, 12.696], [3.442, 7.004, 12.567], [10.473, 7.84, 5.692], [5.292, 7.533, 5.956], [9.605, 1.288, 6.961], [10.063, 10.273, 6.579], [5.26, 0.521, 9.623], [0.107, 3.94, 6.241], [7.954, 8.522, 6.102], [10.096, 2.412, 5.852], [6.273, 6.845, 12.184], [0.519, 2.642, 22.533], [0.541, 6.42, 22.594], [1.921, 4.537, 24.465], [8.641, 1.036, 25.847], [6.97, 9.811, 20.851], [4.639, 8.042, 24.271], [3.394, 1.038, 25.856], [6.055, 2.788, 24.746], [7.741, 1.423, 15.303], [9.567, 0.982, 22.141], [4.352, 4.571, 22.175], [9.892, 4.54, 24.261], [9.256, 7.793, 13.065], [9.89, 1.039, 24.264], [4.69, 2.792, 26.223], [2.729, 1.087, 20.681], [4.64, 1.042, 24.269], [0.808, 6.288, 24.746], [5.784, 6.252, 22.601], [2.44, 5.834, 12.104], [6.075, 10.386, 16.745], [9.889, 8.04, 24.262], [1.92, 8.04, 24.466], [8.32, 7.962, 20.468], [9.938, 2.791, 26.221], [7.498, 9.789, 26.27], [7.498, 6.284, 26.276], [4.37, 8.06, 22.151], [6.055, 9.788, 24.748], [5.781, 2.879, 22.548], [4.16, 7.196, 17.344], [2.247, 2.789, 26.282], [7.042, 2.682, 20.951], [7.016, 6.336, 20.945], [0.544, 9.754, 22.534], [2.248, 9.789, 26.281], [2.884, 8.048, 20.695], [3.392, 8.039, 25.858], [7.17, 1.038, 24.455], [4.64, 4.546, 24.271], [1.92, 1.038, 24.468], [3.258, 9.81, 22.39], [0.807, 2.788, 24.75], [5.788, 9.798, 22.593], [9.525, 4.533, 22.168], [3.258, 2.817, 22.442], [9.939, 9.785, 26.221], [8.644, 8.035, 25.848], [1.817, 6.252, 20.915], [7.497, 2.786, 26.27], [4.305, 1.049, 22.146], [9.632, 7.999, 22.184], [0.806, 9.788, 24.75], [1.819, 9.749, 20.895], [7.17, 4.538, 24.456], [8.475, 6.341, 22.415], [1.024, 9.695, 18.673], [3.962, 8.158, 11.525], [7.167, 8.036, 24.463], [3.392, 4.538, 25.857], [9.939, 6.286, 26.218], [8.643, 4.536, 25.846], [2.639, 7.87, 13.69], [5.783, 8.064, 20.7], [4.69, 6.289, 26.233], [0.192, 0.706, 20.38], [2.247, 6.289, 26.277], [1.781, 2.928, 20.97], [8.514, 2.722, 22.434], [8.455, 9.719, 22.304], [4.692, 9.791, 26.227], [6.053, 6.286, 24.754], [9.564, 6.64, 17.906], [5.034, 9.742, 12.213], [2.064, 6.277, 18.853], [1.076, 2.698, 18.947], [3.256, 6.294, 22.415], [3.328, 9.63, 16.3], [8.117, 10.314, 16.642], [9.561, 8.409, 18.827], [4.182, 10.113, 18.905], [1.526, 4.102, 12.092], [8.164, 1.045, 20.622], [3.21, 5.05, 15.679], [1.321, 0.909, 16.941], [7.907, 9.551, 18.55], [8.285, 3.211, 13.433], [2.766, 6.225, 17.209], [0.313, 8.003, 20.448], [1.21, 9.612, 12.132], [5.942, 4.633, 18.492], [7.933, 9.241, 14.933], [6.155, 4.468, 16.653], [9.853, 5.111, 16.973], [8.044, 4.511, 20.763], [0.384, 1.152, 18.46], [9.012, 3.905, 17.816], [9.805, 9.132, 16.859], [2.928, 4.529, 20.679], [4.377, 3.614, 16.208], [9.382, 4.902, 15.154], [4.404, 10.641, 17.294], [1.035, 4.683, 17.066], [5.512, 4.779, 20.47], [5.686, 1.0, 20.69], [1.581, 7.375, 16.415], [6.805, 2.081, 13.885], [1.294, 9.371, 16.49], [0.42, 4.602, 20.773], [1.143, 9.852, 14.615], [3.976, 1.917, 17.146], [6.569, 3.01, 18.901], [4.091, 4.573, 18.12], [6.901, 6.1, 18.79]]}, "run_times": ["melt and quench of 2 cells with the learned potential PET-MAD, 64 runs (186 atoms): 2,515 to 9,291 s each on 4 vCPUs (AMD EPYC, Intel Xeon).", "r²SCAN relaxation, 127 runs (186 atoms): 167 to 864 s each on 16 vCPUs (AMD EPYC, Intel Xeon).", "HSE06 single point, 4 runs (186 atoms): 613 to 890 s each on 16 vCPUs (AMD EPYC)."]}